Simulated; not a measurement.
{"formula": "PbSiH2F8", "space_group": "C2/m", "property": "orbital make-up of the electronic states", "method": {"name": "r²SCAN+rVV10, with Löwdin's projections of the states", "program": "our DFT code", "known_error": "In our tests on 61 crystals, our DFT code and VASP agreed within 0.05 eV on a centre and 1 point on a share nine times in ten, but another choice of orbitals often changes a share by 10 to 60% of itself, and typically moves a centre by 0.1 eV, or by 0.3 for an early metal's d and 0.7 for a metal's p."}, "notes": ["Our DFT code projects the states on free atoms' orbitals, made orthogonal by Löwdin's method, and our own script averages over energy, so counts and shares are approximate.", "A shell's centre is the mean energy of the middle 80% of its filled states, over all its element's atoms, and its marks are the means around their 10% and 90% points. Its count includes its share of the bonds, so a formally empty shell has one too.", "What a shell has below the lowest energy that is counted, as in the 2s bands of N, O and F, is left out, so its count can be short.", "Energies are from the valence-band top, and states are counted down to −12 eV, or −17 for Pb 6s. A shell may have gaps between its marks, so its centre is a mean and needn't be a level. Weight in a distant band can pull a mark far out, and the centre too.", "The shares of the highest filled and the lowest empty state are means over any states that are degenerate with them. Those within 0.3 eV can differ, since a flatter band nearby can outweigh that state.", "The rest of the states lies in shells that aren't named, such as most elements' outer s, or in no orbital, as between the atoms.", "These states are calculated without spin–orbit coupling, which would split Pb 6p.", "The remaining notes are on the crystal's structure and ground state.", "Without spin–orbit coupling, the gap in r²SCAN+rVV10 of a halide of Tl or Pb is typically about 10% too narrow.", "With spin–orbit coupling a gap in r²SCAN+rVV10 is usually too narrow, so it needn't be nearer the real one than the gap without."], "values": {"filled_shells": {"Pb 6s": {"electrons_per_atom": 1.9, "centre_eV": -4.13, "lower_mark_eV": -6.5, "upper_mark_eV": -0.3}, "Pb 6p": {"electrons_per_atom": 0.6, "centre_eV": -3.23, "lower_mark_eV": -4.9, "upper_mark_eV": -1.9}, "Si 3p": {"electrons_per_atom": 0.6, "centre_eV": -4.41, "lower_mark_eV": -5.3, "upper_mark_eV": -3.6}, "H 1s": {"electrons_per_atom": 0.3, "centre_eV": -6.36, "lower_mark_eV": -7.0, "upper_mark_eV": -5.2}, "F 2p": {"electrons_per_atom": 5.6, "centre_eV": -2.53, "lower_mark_eV": -5.5, "upper_mark_eV": -0.8}}, "shares_within_0.3_eV_of_the_valence_band_top_percent": {"F 2p": 69, "Pb 6s": 29, "the rest": 1}, "shares_within_0.3_eV_of_the_conduction_band_bottom_percent": {"Pb 6p": 86, "F 2p": 7, "H 1s": 1, "the rest": 5}, "shares_of_the_highest_filled_state_percent": {"F 2p": 69, "Pb 6s": 30, "the rest": 1}, "shares_of_the_lowest_empty_state_percent": {"Pb 6p": 85, "F 2p": 8, "H 1s": 1, "the rest": 6}}, "structure": {"cell": {"a": 8.26, "b": 5.081, "c": 6.791, "beta": 103.78}, "sites": [["Pb", "2a", 0, 0, 0], ["Si", "2c", 0, 0, 0.5], ["H", "4i", 0.2825, 0, 0.7613], ["F", "4i", 0.2116, 0, 0.5589], ["F", "4i", 0.315, 0, 0.9147], ["F", "8j", -0.0034, 0.2315, 0.3203]], "relaxed_in": "r²SCAN+rVV10", "starting_structure": "a calculated one from the Alexandria database"}, "ground_state": {"method": "r²SCAN+rVV10", "program": "our DFT code", "energy_above_hull_meV_per_atom": 71, "magnetic_order": "none"}, "run_times": {"this_property": ["Our DFT code, r²SCAN+rVV10 single point with density of states (12 atoms, 144 k-points, 1,521-point k-mesh for the density of states): 22 s on 16 vCPUs (Intel Xeon)."]}}